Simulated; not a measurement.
{"series": "CHCHCH* → CHCHC* + H*, on the clean faces of conductors", "what_changes": "the face", "about": "These values are gathered from the members' own records, and the series may have further members that aren't given here. A pair of members is compared in the methods that have both. The methods disagree on it if two put it in opposite orders, each by more than any stated margin, and it's otherwise too close to tell if one is within that margin. Signs are counted likewise. A percentage is null where the mean size is within the margin. Agreement between methods doesn't show that they're right.", "quantities": [{"quantity": "the reaction's energy, in eV", "methods_and_checks": ["Plane-wave PAW DFT. rev-vdW-DF2 made the structures and vibrations, from starts that learned potentials proposed, and r²SCAN+rVV10, optB88-vdW and RPBE are single points on those structures. optB88-vdW is close kin to rev-vdW-DF2, so their agreement shows little, and RPBE has no dispersion, so it binds large fragments too weakly. A star marks what is adsorbed. Each fragment is alone in its cell on a clean face, where a film that grows is crowded and rough. Energies are electronic, with no zero-point energy unless they say so. Against 9 binding energies of H, O and small molecules on Ru, Rh and Ir, derived from measurements, the mean absolute error was 0.33 eV (29% of the mean size) in rev-vdW-DF2, 0.49 (43%) in r²SCAN+rVV10, 0.33 (29%) in optB88-vdW and 0.29 (25%) in RPBE. In rev-vdW-DF2, all of them were too strong. RPBE's error is mostly that of NH₃ and two alkanes, which it binds too weakly or not at all. In rev-vdW-DF2, 7 differences between them of over 0.2 eV (0.61 on average) were 25% off, and 100% had the right sign. So rev-vdW-DF2 missed our pass mark (0.2 eV and 25%, with differences under 50% off and 85% right in sign). Trends between faces are barely tested. No measured case had a halogen, a precursor or a large ligand, or was on Mo or a compound."], "members": [{"member": "C54-TiSi₂(111)", "rev-vdW-DF2": 0.38, "r²SCAN+rVV10": 0.42, "optB88-vdW": 0.45, "RPBE": 0.59}, {"member": "HfN(100)", "rev-vdW-DF2": 0.66, "r²SCAN+rVV10": 0.67, "optB88-vdW": 0.69, "RPBE": 0.74}, {"member": "Mo₅Si₃(110)", "rev-vdW-DF2": 0.19, "r²SCAN+rVV10": 0.18, "optB88-vdW": 0.23, "RPBE": 0.24}, {"member": "NiAl(100)", "rev-vdW-DF2": 1.02, "r²SCAN+rVV10": 1.07, "optB88-vdW": 0.99, "RPBE": 1.14}, {"member": "Rh(100)", "rev-vdW-DF2": 0.27, "r²SCAN+rVV10": 0.18, "optB88-vdW": 0.36, "RPBE": 0.33}, {"member": "Rh(211)", "rev-vdW-DF2": -0.53, "r²SCAN+rVV10": -0.59, "optB88-vdW": -0.47, "RPBE": -0.58}, {"member": "RuAl(100)", "rev-vdW-DF2": 0.81, "r²SCAN+rVV10": 0.97, "optB88-vdW": 0.78, "RPBE": 0.84}, {"member": "TiN(100)", "rev-vdW-DF2": 0.7, "r²SCAN+rVV10": 0.7, "optB88-vdW": 0.78, "RPBE": 0.98}, {"member": "tetragonal WSi₂(112)", "rev-vdW-DF2": -0.54, "r²SCAN+rVV10": -0.54, "optB88-vdW": -0.57, "RPBE": -0.52}, {"member": "δ-Ni₂Si(100)", "rev-vdW-DF2": 0.21, "r²SCAN+rVV10": 0.17, "optB88-vdW": 0.32, "RPBE": 0.3}, {"member": "θ-CuAl₂(101)", "note": "CHCHCH* moves an atom of the slab by 1.05 Å, so it doesn't simply lie on the face as that was cut.", "rev-vdW-DF2": 0.17, "r²SCAN+rVV10": 0.05, "optB88-vdW": 0.21, "RPBE": 0.38}], "agreement": {"margin": 0.05, "all methods but RPBE": {"on_each_member's_sign": {"agree": 10, "disagree": 0, "too_close_to_tell": 1}, "on_each_pair's_order": {"agree": 47, "disagree": 0, "too_close_to_tell": 8}}, "all methods": {"on_each_member's_sign": {"agree": 10, "disagree": 0, "too_close_to_tell": 1}, "on_each_pair's_order": {"agree": 46, "disagree": 4, "too_close_to_tell": 5}}, "r²SCAN+rVV10 against rev-vdW-DF2": {"on_each_member's_sign": {"agree": 10, "disagree": 0, "too_close_to_tell": 1}, "on_each_pair's_order": {"agree": 48, "disagree": 0, "too_close_to_tell": 7}, "mean_difference": -0.00545, "mean_absolute_difference_as_percent_of_the_mean_size": 10.6, "mean_absolute_difference_in_changes_between_members_as_percent_of_their_mean_size": 14.9}, "optB88-vdW against rev-vdW-DF2": {"on_each_member's_sign": {"agree": 11, "disagree": 0}, "on_each_pair's_order": {"agree": 48, "disagree": 0, "too_close_to_tell": 7}, "mean_difference": 0.0391, "mean_absolute_difference_as_percent_of_the_mean_size": 11.1, "mean_absolute_difference_in_changes_between_members_as_percent_of_their_mean_size": 10.2}, "RPBE against rev-vdW-DF2": {"on_each_member's_sign": {"agree": 11, "disagree": 0}, "on_each_pair's_order": {"agree": 47, "disagree": 1, "too_close_to_tell": 7}, "mean_difference": 0.1, "mean_absolute_difference_as_percent_of_the_mean_size": 21.9, "mean_absolute_difference_in_changes_between_members_as_percent_of_their_mean_size": 19.7}}}, {"quantity": "the barrier, as the rise from the reactants to the highest of them, the top and the products, in eV", "methods_and_checks": ["Plane-wave PAW DFT. rev-vdW-DF2 made the structures and vibrations, from starts that learned potentials proposed, and r²SCAN+rVV10, optB88-vdW and RPBE are single points on those structures. optB88-vdW is close kin to rev-vdW-DF2, so their agreement shows little, and RPBE has no dispersion, so it binds large fragments too weakly. A star marks what is adsorbed. Each fragment is alone in its cell on a clean face, where a film that grows is crowded and rough. Energies are electronic, with no zero-point energy unless they say so. Against 15 barriers of small molecules on Ru, Rh, Ir and NiAl, derived from measurements (three are those of functionals that match molecular beams, one of them RPBE), the mean absolute error was 0.41 eV (46% of the mean size) in rev-vdW-DF2, 0.50 (55%) in r²SCAN+rVV10, 0.35 (39%) in optB88-vdW and 0.16 (18%) in RPBE. On average rev-vdW-DF2 put the 7 from the gas 0.56 eV (77%) too low, the 5 splittings on the surface 0.29 eV (31%) too low and the 3 recombinations 0.28 eV (22%) too high. In rev-vdW-DF2, 29 differences between them of over 0.2 eV (0.87 on average) were 58% off, and 86% had the right sign. So rev-vdW-DF2 missed our pass mark (0.2 eV and 25%, with differences under 50% off and 85% right in sign). RPBE met it. Trends between faces are barely tested. No measured case had a halogen, a precursor or a large ligand, or was on Mo or a silicide."], "members": [{"member": "C54-TiSi₂(111)", "rev-vdW-DF2": 1.42, "r²SCAN+rVV10": 1.51, "optB88-vdW": 1.49, "RPBE": 1.6}, {"member": "HfN(100)", "rev-vdW-DF2": 1.49, "r²SCAN+rVV10": 1.68, "optB88-vdW": 1.64, "RPBE": 1.8}, {"member": "Mo₅Si₃(110)", "rev-vdW-DF2": 1.08, "r²SCAN+rVV10": 1.13, "optB88-vdW": 1.17, "RPBE": 1.15}, {"member": "NiAl(100)", "rev-vdW-DF2": 2.05, "r²SCAN+rVV10": 2.21, "optB88-vdW": 2.07, "RPBE": 2.11}, {"member": "Rh(100)", "rev-vdW-DF2": 0.86, "r²SCAN+rVV10": 0.82, "optB88-vdW": 0.95, "RPBE": 0.91}, {"member": "Rh(211)", "rev-vdW-DF2": 0.21, "r²SCAN+rVV10": 0.19, "optB88-vdW": 0.29, "RPBE": 0.17}, {"member": "RuAl(100)", "rev-vdW-DF2": 1.54, "r²SCAN+rVV10": 1.58, "optB88-vdW": 1.63, "RPBE": 1.7}, {"member": "TiN(100)", "rev-vdW-DF2": 1.15, "r²SCAN+rVV10": 1.3, "optB88-vdW": 1.38, "RPBE": 1.49}, {"member": "tetragonal WSi₂(112)", "rev-vdW-DF2": 0.81, "r²SCAN+rVV10": 0.9, "optB88-vdW": 0.83, "RPBE": 0.87}, {"member": "δ-Ni₂Si(100)", "rev-vdW-DF2": 0.65, "r²SCAN+rVV10": 0.62, "optB88-vdW": 0.76, "RPBE": 0.79}, {"member": "θ-CuAl₂(101)", "note": "CHCHCH* moves an atom of the slab by 1.05 Å, so it doesn't simply lie on the face as that was cut. The top moves an atom of the slab by 0.79 Å, so it doesn't simply lie on the face as that was cut.", "rev-vdW-DF2": 1.23, "r²SCAN+rVV10": 1.17, "optB88-vdW": 1.34, "RPBE": 1.44}], "agreement": {"margin": 0.05, "all methods but RPBE": {"on_each_member's_sign": {"agree": 11, "disagree": 0}, "on_each_pair's_order": {"agree": 51, "disagree": 2, "too_close_to_tell": 2}}, "all methods": {"on_each_member's_sign": {"agree": 11, "disagree": 0}, "on_each_pair's_order": {"agree": 51, "disagree": 2, "too_close_to_tell": 2}}, "r²SCAN+rVV10 against rev-vdW-DF2": {"on_each_member's_sign": {"agree": 11, "disagree": 0}, "on_each_pair's_order": {"agree": 51, "disagree": 1, "too_close_to_tell": 3}, "mean_difference": 0.0564, "mean_absolute_difference_as_percent_of_the_mean_size": 7.4, "mean_absolute_difference_in_changes_between_members_as_percent_of_their_mean_size": 17.8}, "optB88-vdW against rev-vdW-DF2": {"on_each_member's_sign": {"agree": 11, "disagree": 0}, "on_each_pair's_order": {"agree": 52, "disagree": 0, "too_close_to_tell": 3}, "mean_difference": 0.0964, "mean_absolute_difference_as_percent_of_the_mean_size": 8.5, "mean_absolute_difference_in_changes_between_members_as_percent_of_their_mean_size": 10.9}, "RPBE against rev-vdW-DF2": {"on_each_member's_sign": {"agree": 11, "disagree": 0}, "on_each_pair's_order": {"agree": 52, "disagree": 0, "too_close_to_tell": 3}, "mean_difference": 0.14, "mean_absolute_difference_as_percent_of_the_mean_size": 13.0, "mean_absolute_difference_in_changes_between_members_as_percent_of_their_mean_size": 23.1}}}]}